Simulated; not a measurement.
{"formula": "HgCr2S4", "space_group": "Fd-3m", "property": "the optical frequencies, with the atoms that move in each", "method": {"name": "lattice dynamics at Γ, starting from the crystal as relaxed in PBE0", "program": "our DFT code", "run_in": "PBE0", "as_run": ["Our DFT code calculated the vibrations at Γ by perturbation theory in PBE0, for the relaxed crystal, in its magnetic order. The force constants come from a coarser k-mesh than usual, on which soft polar vibrations come out too soft."], "in_general": "The harmonic frequencies at the zone centre of the primitive cell are calculated in the ground state's own method and magnetic order, for a metal or an insulator. They leave out the longitudinal shift, anharmonicity and the rest of the zone, so they can't show that a crystal is stable. Against 15 or more crystals' measurements, r²SCAN's and HSE06's highest frequency was typically 2 or 3% off, more if soft. Our DFT code gives the force constants, or VASP the forces on displaced atoms, from which our own scripts take them. The scripts impose the crystal's symmetry and the acoustic sum rule, and find the modes."}, "notes": ["Our DFT code calculated the vibrations at Γ by perturbation theory in PBE0, for the relaxed crystal, in its magnetic order. The force constants come from a coarser k-mesh than usual, on which soft polar vibrations come out too soft."], "structure": {"origin_choice": 2, "cell": {"a": 10.283}, "sites": [["Hg", "8a", 0.125, 0.125, 0.125], ["Cr", "16d", 0.5, 0.5, 0.5], ["S", "32e", 0.2658, 0.2658, 0.2658]], "relaxed_in": "PBE0", "starting_structure": "a calculated one from the Materials Project"}, "values": {"lowest_optical_vibration_at_Γ_in_cm⁻¹": 67, "highest_vibration_at_Γ_without_the_longitudinal_shift_in_cm⁻¹": 389}, "notes_on_the_results": {"notes": ["Optical vibrations at Γ in cm⁻¹, each with the element that has the largest share of its kinetic energy: 67 (×3, 97% Hg), 77 (×3, 47% Hg), 134 (×3, 54% Cr), 211 (×2, 74% Cr), 239 (×3, 59% Cr), 242 (×3, 100% S), 261 (×2, 100% S), 273 (×3, 99% S), 300 (×2, 74% S), 308 (×3, 54% S), 310 (84% Cr), 330 (×3, 51% Cr), 336 (×3, 98% S), 371 (×3, 60% S), 383 (84% S), 389 (100% S). In a polar crystal these are the transverse frequencies.", "Each element's frequency in cm⁻¹, if one of its atoms moved in every primitive cell, all in step, with the other atoms held, as a root mean square over sites and directions: Hg 83, Cr 260 and S 286. The root mean square of all the frequencies at Γ, with the three acoustic ones as zero, is 259 cm⁻¹."]}, "run_times": {"this_calculation": ["Our DFT code, PBE0 DFPT Γ-point phonons with their ground state (14 atoms, 16 k-points, spin-polarised): 3.4 min on 32 vCPUs (AMD EPYC)."]}}